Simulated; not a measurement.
{"formula": "CaS", "space_group": "Fm-3m", "property": "the electronic and static permittivities, Born charges and optical vibrations at Γ", "method": {"name": "the dielectric response, starting from the crystal as relaxed in r²SCANh", "program": "our DFT code", "run_in": "r²SCANh", "as_run": ["Our DFT code calculated the response to a field and the vibrations at Γ by perturbation theory in r²SCANh, for the relaxed crystal."], "by_quantity": ["birefringence: r²SCANh, of the electrons alone, at long wavelengths; in size", "refractive index: r²SCANh, of the electrons alone, at long wavelengths"], "in_general": "Perturbation theory gives the electronic permittivity and, except in most magnets, the Born charges. Where it can't take the ground state's functional, another stands in. Harmonic vibrations give the ions' part. Against measurements, r²SCAN's electronic permittivity was typically 5% off (HSE06's 2%), at worst 31% high or 66% low, and the top frequency 3%. Across 120 crystals, r²SCAN's static permittivity was typically 4% off below 20, and 21% above. Our DFT code gives the electrons' response and force constants. A repeat uses VASP. Our own scripts take slopes where runs give only forces or Berry phases, impose symmetry and sum rules, find the modes, and apply Gonze and Lee's formulas."}, "notes": ["Our DFT code calculated the response to a field and the vibrations at Γ by perturbation theory in r²SCANh, for the relaxed crystal."], "structure": {"cell": {"a": 5.696}, "sites": [["Ca", "4a", 0, 0, 0], ["S", "4b", 0.5, 0.5, 0.5]], "relaxed_in": "r²SCANh", "starting_structure": "a measured one from the Crystallography Open Database"}, "values": {"electronic_permittivity": 4.41, "static_permittivity": 10.5, "refractive_index": 2.101, "birefringence": 0, "lowest_optical_vibration_at_Γ_in_cm⁻¹": 230, "highest_vibration_at_Γ_without_the_longitudinal_shift_in_cm⁻¹": 230, "highest_vibration_at_Γ_with_the_longitudinal_shift_in_cm⁻¹": 354}, "notes_on_the_results": {"notes": ["Electronic permittivity ε∞, with the ions held: 4.41. Well below the gap and above the vibrations, the mean gives a refractive index of 2.101.", "Born charges in e, as means over directions: Ca +2.31, S −2.31.", "Static permittivity, with the ions free and the cell held: 10.5. The ions' part comes from the vibration at 230 cm⁻¹, whose kinetic energy is 56% S and 44% Ca.", "Optical vibrations at Γ, without the longitudinal shift, in cm⁻¹: 230* (×3). Those marked * are infrared-active. With the field that a long polar wave brings, the highest frequency in any direction is 354 cm⁻¹."]}, "run_times": {"this_calculation": ["Our DFT code, r²SCANh DFPT Γ-point phonons with their ground state (2 atoms, 6×6×6 k-mesh): 36 s on 16 vCPUs (Intel Xeon).", "Our DFT code, r²SCANh single point (2 atoms, 4×4×4 k-mesh): 2 s on 16 vCPUs (AMD EPYC).", "Our DFT code, r²SCANh DFPT permittivity and Born charges with their ground state, 2 runs (2 atoms): 9 s (4×4×4 k-mesh) and 14 s (6×6×6 k-mesh) on 16 vCPUs (Intel Xeon).", "Together these used 16 vCPU-minutes."]}}